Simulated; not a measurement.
{"formula": "La2AuAs2O", "space_group": "C2/m", "property": "elastic stiffness", "method": {"name": "r²SCAN, from the stresses under strains of about 1% with the atoms relaxed, at 0 K", "program": "dft", "known_error": "In our tests of r²SCAN on semiconductors and insulators without moments, the bulk modulus was typically 6% from the measured one (167 crystals), and the shear modulus 4%, mostly too high (57)."}, "notes": ["The constants are the independent ones, in Voigt's notation, with x along a and y in the plane of a and b.", "The values leave out spin–orbit coupling."], "caution": "The crystal's structure or ground state is in some doubt; see the notes after the results.", "structure": {"cell": {"a": 15.634, "b": 4.393, "c": 10.361, "beta": 130.79}, "sites": [["La", "4i", 0.1356, 0, 0.318], ["La", "4i", 0.1772, 0, 0.7362], ["Au", "4i", 0.4135, 0, 0.1278], ["As", "4i", 0.1463, 0, 0.0279], ["As", "4i", 0.4456, 0, 0.5459], ["O", "4i", 0.2769, 0, 0.628]], "relaxed_in": "r²SCAN", "starting_structure": "a calculated one, made by putting other elements into a structure from the Materials Project or the Crystallography Open Database and relaxing it with the learned potential PET-OMat"}, "values": {"bulk_modulus_GPa": null, "shear_modulus_GPa": null, "young_modulus_GPa": null, "poisson_ratio": null, "elastically_stable": false, "elastic_constants_GPa": {"C11": 109, "C12": 52.2, "C13": 39.6, "C22": 173, "C23": 68.3, "C33": 169, "C44": 21.3, "C55": 25.4, "C66": 15.4, "C15": -14.9, "C25": 1.1, "C35": 0.7, "C46": -28.6}, "density_g_per_cm3": 7.9}, "ground_state": {"method": "r²SCAN", "program": "dft", "energy_above_hull_meV_per_atom": 0, "magnetic_order": "none"}, "notes_on_the_results": {"notes": ["The crystal is mechanically unstable, and has no moduli: a strain in the proportions ε₄ = 0.9, ε₆ = 1 lowers its energy.", "The remaining notes are on the crystal's structure and ground state.", "In r²SCAN, a gap as narrow as this crystal's is often half the real one, or less."]}, "run_times": {"this_property": ["r²SCAN relaxation in a fixed cell for the elastic constants, 9 runs (12 atoms, 13×13×13 k-mesh): from 7.5 min (5 steps) to 33 min (10 steps) on 16 vCPUs (AMD EPYC), summing to 2.8 h.", "r²SCAN single point for the elastic constants (12 atoms, 13×13×13 k-mesh): 83 s on 16 vCPUs (AMD EPYC).", "Together these used 46 vCPU-hours."]}}